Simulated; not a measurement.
{"formula": "NbTe4Br", "space_group": "C2/c", "property": "relaxed structure and formation energy", "method": {"name": "r²SCAN+rVV10", "program": "dft", "known_error": "On layered crystals in our tests, it missed measured formation enthalpies by 0.08 eV per atom and volumes by 1.9% on average. Its competing phases and elements may have used any of our builds. Put on one zero, their energies agreed within 0.13 meV per atom in nine of ten, but about one magnetic run in fifty ended in another state."}, "notes": ["A learned potential took the relaxation's first steps, and DFT finished it. No distortion of lower symmetry was looked for, except any that an order of spins or orbitals brings, so the crystal may be unstable against one.", "The values with spin–orbit coupling rest on a further run, with no atom moved. All the others leave it out.", "The hull is built from a list of measured and predicted phases of these elements, in the same method. Most of those were relaxed by a learned potential and then loosely by DFT, which in a few left the potential's cell as it was.", "In our tests the cohesive energies of 22 transition metals missed by 0.4 eV per atom on average, and a compound carries its elements' errors in proportion.", "A label such as Te1 counts that element's sites, in the structure's order.", "The formation energy is relative to bcc Nb, trigonal Te and solid Br₂.", "Our list of phases has no other structure of this formula, so none was compared."], "caution": "Some of these results are doubtful; see the notes after them.", "values": {"formation_energy_eV_per_atom": -0.449, "energy_above_hull_meV_per_atom": 18, "cohesive_energy_eV_per_atom": 3.49, "band_gap_eV": 0.42, "gap_is_direct": false, "least_direct_gap_eV": 0.62, "density_g_per_cm3": 6.17, "volume_Å3_per_atom": 30.66, "magnetic_order": "none", "formation_energy_with_spin_orbit_eV_per_atom": -0.443, "band_gap_with_spin_orbit_eV": 0.36, "least_direct_gap_with_spin_orbit_eV": 0.55, "dimensions_of_bonding": 2, "is_polar": false, "nearest_neighbours_Å": {"Te–Te": 2.81, "Nb–Te": 2.85, "Te–Br": 2.99}, "neighbours": {"Nb": "8 Te (4 at 2.85, 2 at 2.86 and 2 at 2.87 Å) and 2 Nb at 3.35 Å", "Te1": "1 Te at 2.81 Å and 2 Nb at 2.86 and 2.87 Å", "Te2": "1 Te at 2.81 Å, 2 Nb at 2.85 Å and 1 Br at 2.99 Å", "Br": "2 Te at 2.99 Å (89° apart)"}, "lowest_mixture_of_other_formulas": [{"formula": "NbTe4", "space_group": "P4/ncc", "share_of_atoms": 0.476, "formation_energy_eV_per_atom": -0.385, "structure_is_from": "the Materials Project"}, {"formula": "Nb3TeBr7", "space_group": "P-3m1", "share_of_atoms": 0.262, "formation_energy_eV_per_atom": -1.082, "structure_is_by_analogy": true}, {"formula": "Te", "share_of_atoms": 0.262}], "energy_above_that_mixture_meV_per_atom": 18}, "structure": {"cell": {"a": 8.894, "b": 13.27, "c": 6.696, "beta": 111.37}, "sites": [["Nb", "4e", 0, 0.0006, 0.25], ["Te", "8f", 0.0629, 0.1708, 0.5317], ["Te", "8f", 0.2457, 0.0825, 0.1183], ["Br", "4e", 0, 0.4224, 0.25]], "relaxed_in": "r²SCAN+rVV10", "before_relaxation": {"source": "a calculated one from the Alexandria database", "space_group": "C2/c", "cell": {"a": 9.123, "b": 13.897, "c": 6.735, "beta": 111.48}, "sites": [["Nb", "4e", 0, 0.0003, 0.25], ["Te", "8f", 0.0583, 0.1644, 0.5295], ["Te", "8f", 0.2438, 0.0768, 0.1208], ["Br", "4e", 0, 0.4272, 0.25]]}}, "notes_on_the_results": {"notes": ["With a gap as narrow as this crystal's, r²SCAN+rVV10 can put the wrong valley lowest, as it does in Ge.", "The strongest bonds, judged by their lengths, form layers, and the shortest contact between those is Te–Br at 3.77 Å.", "No moments survive from a start with parallel spins.", "The band gap is indirect, from the zone-boundary point k = (0, 1, 0) to a point near k = (0.12, 0, −0.26). The least direct gap lies at the zone-boundary point k = (0, 1, 0). Here k is in the reciprocal axes of the conventional cell.", "In r²SCAN+rVV10, a gap as narrow as this crystal's is often half the real one, or less."]}, "run_times": {"relaxation_and_ground_state": ["The learned potential PET-MAD, first guess at the structure, which DFT may not use (12 atoms): 10 s on 4 vCPUs (Intel Xeon).", "r²SCAN+rVV10 single point, 3 runs (12 atoms): from 7 s (36 k-points) to 88 s (160 k-points) on 4 vCPUs, summing to 1.9 min.", "r²SCAN+rVV10 relaxation, 2 runs (12 atoms): 19 s (120 k-points, 2 steps) and 46 s (60 k-points, 10 steps) on 4 vCPUs (AMD EPYC 9R45).", "r²SCAN+rVV10 single point with band energies, 2 runs (12 atoms, 80 k-points): 22 s (bands at 16 k-points) and 57 s (bands at 128 k-points) on 4 vCPUs (Intel Xeon).", "r²SCAN+rVV10+SOC single point with band energies (12 atoms, 36 k-points, bands at 13 k-points): 76 s on 4 vCPUs (Intel Xeon Platinum 8259CL).", "Together these used 23 vCPU-minutes."]}}